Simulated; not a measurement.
{"formula": "CuNiSbS3", "space_group": "P2_12_12_1", "property": "point defect", "of": {"defect": "interstitial S"}, "method": {"name": "HSE06 supercell at one k-point, with the atoms held where r²SCAN left them after a search in PBEsol, and corrected for its size", "program": "VASP 6.6.1, with our DFT code for the band gap and the permittivities, and pydefect 0.10.1 for the correction", "known_error": "This sort of defect wasn't checked systematically, but donors' levels deeper than 0.1 eV were 0.3 eV from measured ones on average, and anion vacancies' 0.5 eV."}, "notes": ["Charges from 0 to −2 were calculated, in a supercell of 96 atoms whose images lie 12.3 Å apart. There, at one mean-value k-point, away from Γ, VASP relaxed nine defect structures with PBEsol, and then, with r²SCAN, the best at each charge that the defect held. A relaxation stops, often at its first step in the second functional, once it is predicted to gain under 4 meV more in the first or 8 meV in the second, and that gain is counted. One that runs out of steps may have up to 50 meV left. The size correction (after Kumagai and Oba) uses a static permittivity of 22 to 29 by axis, from our DFT code's perturbation theory with r²SCAN. That functional gives this crystal a direct gap of only 0.50 eV, so the permittivity is a rough one, from a coarse k-mesh that avoids the points of high symmetry.", "Only its likeliest places were calculated, so a lower one may have been missed. Only the nearest neighbours are listed, so longer bonds may be left out.", "The remaining notes are on the crystal's structure and ground state.", "r²SCAN puts Cu's and Ag's filled d levels too high, so such a compound's gap is typically 0.6 to 1.1 eV too narrow, and can close."], "caution": "Some of these results are doubtful; see the notes after them.", "structure": {"cell": {"a": 4.907, "b": 7.44, "c": 12.326}, "sites": [["Cu", "4a", 0.0201, 0.1209, 0.4366], ["Ni", "4a", 0.0081, 0.6291, 0.7488], ["Sb", "4a", 0.0458, 0.1275, 0.1331], ["S", "4a", 0.2146, 0.1253, 0.9094], ["S", "4a", 0.223, 0.6296, 0.9075], ["S", "4a", 0.2191, 0.3768, 0.7045]], "relaxed_in": "r²SCAN", "starting_structure": "a calculated one from the Materials Project"}, "values": {"host_band_gap_eV": 1.42, "stable_charges": [0], "further_charges_may_be_stable": true, "transition_levels": []}, "ground_state": {"method": "r²SCAN", "program": "our DFT code", "energy_above_hull_meV_per_atom": 0, "magnetic_order": "none"}, "notes_on_the_results": {"notes": ["VASP then ran HSE06 on three of the defect's structures and on the perfect cell, with the atoms held. Those are the states that were stable in r²SCAN or might become so, and the hybrid hasn't tested any other charge. The valence-band top is the perfect cell's highest level, moved by r²SCAN's step from its k-point to the true top, and the gap of 1.4 eV is HSE06's by our DFT code. These values leave out spin–orbit coupling, which narrows the ground state's gap by 0.02 eV.", "The defect is neutral at every Fermi level, with no level found in the gap. No positive state was found to be stable in the gap. No negative state was found to be stable in the gap (though the crossing (0/−2) lies only 0.14 eV inside the conduction band).", "Counting from the valence-band top, the study from r²SCAN's energies, in the same gap, has (0/−2) at 1.42 eV.", "At a charge of 0, it has 1 S at 2.00 Å.", "No run was made at a positive charge, since the search stops where PBEsol shows no level of the defect's own for more holes, so such a state isn't ruled out. Not every starting structure settled in the search for a distortion that traps a hole at a charge of −2, so a lower state at a charge of −1 may have been missed."]}, "run_times": {"this_property": ["Our DFT code, r²SCAN single point (24 atoms, 24 k-points): 29 s on 4 vCPUs (AMD EPYC).", "Our DFT code, HSE06 single point with band energies (24 atoms, 54 k-points, bands at 5 k-points): 7.3 min on 32 vCPUs (AMD EPYC).", "Our DFT code, r²SCAN single point with band energies (24 atoms, 48 k-points, bands at 4 k-points): 46 s on 4 vCPUs (AMD EPYC).", "Our DFT code, r²SCAN DFPT permittivity and Born charges with their ground state (24 atoms, 30 k-points): 20 min on 16 vCPUs (AMD EPYC).", "Our DFT code, r²SCAN DFPT Γ-point phonons with their ground state (24 atoms, 30 k-points): 3.2 h on 16 vCPUs (AMD EPYC).", "pydefect, finite-size charge corrections, 8 runs: 2 to 3 s each on 4 vCPUs (AMD EPYC), summing to 23 s.", "Its runs, timed or not, include those on the perfect crystal, and the semilocal search for the defect's structures."]}}